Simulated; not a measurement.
{"formula": "Y2Al3", "space_group": "Fdd2", "property": "electric field gradients and quadrupole couplings", "method": {"name": "r²SCAN", "program": "dft", "known_error": "In our tests on 74 crystals, none a known magnet or with a U, 83 quadrupole couplings lay typically 10% from the measured ones, but small ones can be far off, and in four salts with nearly degenerate d orbitals Fe's Mössbauer splittings were mostly 1.6 to 3 times too large."}, "notes": ["The gradients are for atoms at rest. Vzz is the tensor's principal value of largest size. A coupling is the size of eQVzz/h, for the isotope's tabulated quadrupole moment Q (Stone, IAEA, INDC(NDS)-0833, 2021). A site's number counts its element's sites in the structure's order.", "The gradients are those of the magnetic state, whose order, uneven filling of the orbitals or slight distortion can give a site a gradient or an asymmetry that the structure's symmetry forbids. Where it makes a site's atoms differ, the largest is given. An NQR line leaves out the hyperfine field of that order, which would split it."], "caution": "Some of these results are doubtful; see the notes after them.", "structure": {"cell": {"a": 10.136, "b": 15.065, "c": 5.906}, "sites": [["Y", "16b", 0.0777, 0.1986, 0], ["Al", "8a", 0, 0, 0.1859], ["Al", "16b", 0.0734, 0.1207, 0.5024]], "relaxed_in": "r²SCAN", "starting_structure": "a calculated one from the Alexandria database"}, "values": {"sites": {"Y": {"Vzz_1e21_V_per_m2": -1.3, "asymmetry": 0.51}, "Al1": {"Vzz_1e21_V_per_m2": 0.62, "asymmetry": 0.98, "isotope": "27Al", "quadrupole_coupling_size_MHz": 2.2, "highest_NQR_line_MHz": 0.583}, "Al2": {"Vzz_1e21_V_per_m2": -1.84, "asymmetry": 0.95, "Vzz_axis": "at 63° to its shortest bond (to Al)", "isotope": "27Al", "quadrupole_coupling_size_MHz": 6.5, "highest_NQR_line_MHz": 1.73}}}, "ground_state": {"method": "r²SCAN", "program": "dft", "energy_above_hull_meV_per_atom": 44, "magnetic_order": "ferromagnetic", "kind_of_order_is_decided_in_this_method": false}, "notes_on_the_results": {"notes": ["By Löwdin's projections, Al1's p orbital along the axis of Vzz holds 0.80 electrons, and the two across it 0.78 each on average; Al2's p orbital along the axis of Vzz holds 0.92 electrons, and the two across it 0.73 each on average. These counts move charge from anions to cations, so they compare only between sites with like neighbours, and to about 0.03 electron. In our tests an imbalance of under 0.2 electron followed the gradient poorly.", "At Y, a coarser mesh of k-points may change the gradient by up to a quarter, or by 0.04 × 10²¹ V/m² where it is small.", "Where the asymmetry is near 1, Vzz's sign and axis say little.", "The remaining notes are on the crystal's structure and ground state.", "DFT often gives a metal weak moments that the real one lacks, so this one's may not be real."]}, "run_times": {"this_property": ["r²SCAN single point with electric field gradients, 2 runs (10 atoms, spin-polarised): 81 s (1,024 k-points) and 2.0 min (1,728 k-points) on 16 vCPUs (AMD EPYC).", "r²SCAN single point (10 atoms, 448 k-points, spin-polarised): 58 s on 16 vCPUs (AMD EPYC).", "Together these used 69 vCPU-minutes."]}}